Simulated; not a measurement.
{"formula": "CuN3", "space_group": "I4_1/amd", "property": "the gap in a hybrid that is tuned to an exact condition in this crystal", "method": {"name": "an optimally tuned hybrid, starting from the crystal as relaxed in r²SCAN", "program": "Our DFT code; Quantum ESPRESSO 7.5 and the patched development version 8.0dev_s227 for the tuning; Wannier90 4.0.3", "run_in": "an optimally tuned hybrid with spin–orbit coupling", "in_general": "It is a PBE-based variant of Wing et al.'s hybrid (arXiv:2012.03278). Exact exchange has a share 1/ε∞ at long range. At short range it is tuned until removing an electron from a valence Wannier function costs its level's depth. Elements beyond Ni bring spin–orbit coupling. On 16 simple solids' measured cells, ours missed measured gaps by 0.13 eV on average, 0.4 at worst, allowing for omitted zero-point motion. Quantum ESPRESSO gives the energies, Wannier90 the function, pydefect the images' term and our DFT code the bands. Our own scripts find the share and the function's level and spread, and take spin–orbit coupling and off-mesh edges from a simpler hybrid.", "caveats": ["With r²SCAN's permittivity in place of a hybrid's, this version's gaps lay 0.1 eV under the published method's on average in 16 solids, and 0.3 eV under at most."]}, "notes": ["The crystal as relaxed in r²SCAN was calculated, with no atom moved, in a hybrid based on PBE whose share of exact exchange changes smoothly with the distance between electrons, from one value to another, and is half-way at 1.3 Å. That distance, set by a range parameter of 0.2 per bohr, is held fixed. Quantum ESPRESSO and Wannier90 tuned the share, and our DFT code gave the bands."], "caution": "Some of these results are doubtful; see the notes after them.", "values": {"band_gap_by_the_optimally_tuned_hybrid_in_eV": 2.96, "excess_of_the_least_direct_gap_over_the_band_gap_by_the_optimally_tuned_hybrid_in_eV": 0, "tuned_share_of_exact_exchange_at_short_range_in_%": 30.2, "spread_of_the_Wannier_function_that_it's_tuned_on_in_Å²": 1.13}, "structure": {"origin_choice": 2, "cell": {"a": 8.355, "c": 5.779}, "sites": [["Cu", "8c", 0, 0, 0], ["N", "8d", 0, 0, 0.5], ["N", "16h", 0, 0.0562, 0.6864]], "relaxed_in": "r²SCAN", "starting_structure": "a measured one from the Crystallography Open Database"}, "notes_on_the_results": {"notes": ["At long range the share is 18.3%, the inverse of the electronic permittivity, which by perturbation theory in r²SCAN is 5.46, the mean of the principal values 3.87, 3.87 and 8.63. One share is a rough description of screening that differs so much by direction.", "The share at short range was tuned on a Wannier function of the topmost isolated valence bands (7 per formula unit). Of the functions nearest to Cu, which make up 53% of the levels near the valence top, it had the highest mean level in a first trial. Its centre is at Cu, and its spread is 1.13 Å². The functions nearest to N make up 47%, and tuning on one of them could move the gap by a few tenths of an eV or more.", "In exact theory, taking an electron out of the highest filled level costs just that level's depth. A solid's bands are too spread out to show whether a hybrid obeys this, so it is asked of the function. In a cell of 48 atoms, with 0.49 eV added for the hole's periodic images, taking the electron out cost 0.18 eV more than the depth at a share of 27%, and 0.10 eV less than the depth at a share of 32%. A straight line through those gives the tuned share, 30.2%. An error of a tenth in the images' term would move that by 0.9 points.", "Band gap in the tuned hybrid, with spin–orbit coupling: 2.96 eV, direct, at Γ. Without the coupling the band gap is 2.97 eV."]}, "run_times": {"this_calculation": ["Our DFT code, r²SCAN DFPT permittivity and Born charges with their ground state (16 atoms, 108 k-points, 576-point k-mesh for the field's response in a reduced basis): 3.3 min on 16 vCPUs (AMD EPYC).", "pydefect, image-charge correction: 1 s on 4 vCPUs (AMD EPYC).", "Our DFT code, PBE0 single point with band energies (16 atoms, 5×5×5 k-mesh, bands at 3 k-points): 57 s on 16 vCPUs (AMD EPYC).", "Our DFT code, range-separated hybrid single point (16 atoms, 5×5×5 k-mesh): 47 s on 16 vCPUs (Intel Xeon).", "Our DFT code, r²SCAN+SOC single point with band energies (16 atoms, 32 k-points, with a search for the band edges over many further k-points): 41 s on 16 vCPUs (AMD EPYC).", "Our DFT code, PBE0+SOC single point (16 atoms, 5×5×5 k-mesh): 7.9 min on 16 vCPUs (AMD EPYC)."]}}